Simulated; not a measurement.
{"formula": "Sc4CON2", "space_group": "I4/mmm", "property": "Bader charges", "method": {"name": "r²SCAN, with Bader's analysis of the density", "program": "our DFT code", "known_error": "In our tests on over 100 crystals, our DFT code's and VASP's mean charges of an element differed by 0.01 e in the median, and by about 0.3 e at most, in perchlorates, where our DFT code's match a calculation with all the electrons."}, "notes": ["A Bader charge is not an oxidation state: in a salt it's usually smaller, and in an alloy it also counts how the atoms share the space.", "Our own script averages the atoms' charges, and gives any maximum of the density on a bond between two like atoms of a non-metal or metalloid to those atoms.", "Electrons between the atoms, as in an electride, count as an atom's unless the density has a maximum there."], "caution": "The crystal's structure or ground state is in some doubt; see the notes after the results.", "values": {"mean_charges_e": {"Sc": 1.84, "C": -2.11, "O": -1.48, "N": -1.89}, "mean_basin_volumes_Å3": {"Sc": 8.9, "C": 15.8, "O": 12.7, "N": 14.5}}, "structure": {"cell": {"a": 4.522, "c": 9.09}, "sites": [["Sc", "4c", 0, 0.5, 0], ["Sc", "4e", 0, 0, 0.2452], ["C", "2a", 0, 0, 0], ["O", "2b", 0, 0, 0.5], ["N", "4d", 0, 0.5, 0.25]], "relaxed_in": "r²SCAN", "starting_structure": "a calculated one from the Alexandria database"}, "ground_state": {"method": "r²SCAN", "program": "our DFT code", "energy_above_hull_meV_per_atom": 5, "magnetic_order": "none"}, "notes_on_the_results": {"notes": ["The remaining notes are on the crystal's structure and ground state.", "The ground state's bands, in r²SCAN, touch or overlap only slightly, and that functional can close a real gap."]}, "run_times": {"this_property": ["Our DFT code, r²SCAN single point with Bader charges (8 atoms, 972 k-points): 10 s on 4 vCPUs (AMD EPYC)."]}}